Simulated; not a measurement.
{"reaction": "PbI2 → PbI + I", "what": "Loss of I from lead diiodide as a radical, in the gas", "about": "Each species is calculated as one uncharged molecule in vacuum, in its lowest form found, whatever its form in a real solid, liquid or vapour. Molecules are chosen to fill series, and some have never been made.", "series": ["Loss of I from MI2 as a radical, in the gas", "Loss of X from PbX2 as a radical, in the gas", "Loss of I from PbIₙ as a radical, in the gas"], "method": {"program": "The DFT code, in Gaussian basis sets, with all electrons and scalar relativity (X2C).", "structures": "Shapes, conformers and spins were searched with the learned potential OrbMol-v2. The lowest few of each spin were then relaxed in PBE0-D3(BJ), which also gave the harmonic vibrations. That used x2c-TZVPPall on C and H, and the energies' basis on other atoms.", "energies": "Single points on those structures, each with a search for lower electronic states, in x2c-TZVPPall (quadruple zeta from K on) with added diffuse functions, and with no counterpoise correction. Open shells are unrestricted, and so is a singlet where that lowers it. Each species has the spin that is lowest in ωB97M-V, which is the main method. ωB97M(2) is a double hybrid.", "CCSD(T)": "On restricted Hartree–Fock orbitals, in x2c-TZVPPall, plus MP2's change on going to x2c-QZVPPall with added diffuse functions. Hf to Hg instead have cc-pwCVTZ-PP and cc-pwCVQZ-PP, with core potentials. The valence is correlated, with any shells just under it, and the rest is frozen. It isn't extrapolated to a complete basis.", "thermal_terms": "An ideal gas at 1 bar, of rigid rotors with PBE0-D3(BJ)'s unscaled harmonic vibrations. The entropy of modes under about 100 cm⁻¹ is damped by Grimme's formula. Only one conformer counts, so entropies and free energies of floppy molecules are rough. All the methods share these terms, and the spin–orbit shift.", "charges_and_bond_orders": "Intrinsic charges and spin populations come from the DFT code's own form of intrinsic atomic orbitals, and bond orders are Wiberg–Mayer indices in similar orbitals.", "spin_orbit_coupling": "Its shift is that of self-consistent two-component PBE0, in a triple-zeta basis with spin–orbit core potentials on heavy atoms. A light degenerate radical has its first-order lowering instead, and a free F, Cl or Br atom has its hydride's shift plus that lowering (an atom's from the DFT code's built-in PBE atom)."}, "check_against_measurements": "On 36 measured main-group bond enthalpies (nearly all to H, halogens or alkyls, and none of them to Ga or In), ωB97M-V is off by a mean of 10 kJ/mol (3.1%), and passes the marks that were set beforehand. Its changes between like molecules are 18% off, and 40 of the 40 clear ones have the right sign. The other methods' mean errors are PBE0-D3(BJ) 4.7% on 39, r²SCAN-D4 5.4% on 39, ωB97M(2) 3.3%, CCSD(T) 3.3% on 38. Cases that the two ωB97M functionals were probably fitted to don't count for those.", "check_of_the_search": "Of 139 random reactions that were searched again, with 2.5 times the effort and other random starts, 0 of 263 species and 2 of 32 saddles came out over 4 kJ/mol lower. The largest fall in a barrier was 41 kJ/mol (13%). The reaction enthalpies moved by a mean of 0.1 kJ/mol (0.04%). That leaves out 1 whose repeat hadn't ended.", "doubts": ["PbI has a degenerate ground state, whose spin–orbit lowering (about 41 kJ/mol to first order) is treated only roughly, and may be missed in part or wholly. Every method shares that error."], "products_less_reactants": {"enthalpy_at_298_K_kJ_per_mol": {"ωB97M-V": 200.6, "PBE0-D3(BJ)": 221.1, "r²SCAN-D4": 220.3, "ωB97M(2)": 216.1, "CCSD(T)": 214.3}, "agreement": "The 5 values agree on its sign. They span 20 kJ/mol, or 10% of ωB97M-V's.", "its_parts_kJ_per_mol": {"ωB97M-V electronic energy": 279.0, "spin–orbit shift": -78.2, "PBE0-D3(BJ) zero-point energy": -1.3, "heating to 298 K": 1.1}, "PBE0-D3(BJ)_entropy_at_298_K_J_per_mol_K": 112, "ωB97M-V_Gibbs_energy_at_1_bar_kJ_per_mol": {"298 K": 167, "500 K": 143, "700 K": 119}, "D3(BJ)_dispersion's_part_of_PBE0's_value_kJ_per_mol": 7.1}, "the_broken_bond_in_PBE0-D3(BJ)": {"ligand": "I", "distances_Å": {"Pb–I": 2.804}, "bond_order": 1.08, "relaxed_force_constant_N_per_m": 124, "ligand's_intrinsic_charge_e": -0.26, "ligand's_Bader_charge_e": -0.45, "electronic_energy_to_part_the_unrelaxed_fragments_kJ_per_mol": 298, "their_relaxation_afterwards_kJ_per_mol": {"the rest": 0, "the ligand": 0}}, "ceilings_on_the_rate": {"method": "A rough ceiling, as no path was searched: the equilibrium constant, times the rate at which the two products would rejoin if every collision of hard spheres 5 Å across did so, and at most kT/h. A barrier to rejoining, a change of spin or the need to line up makes the real rate lower, perhaps by powers of ten. It's the forward rate alone, in the high-pressure limit, so a small molecule at a reactor's pressure can be far slower, and a surface far faster. The rates aren't checked against measurements, and an error of 10 kJ/mol changes one 8-fold at 300 °C. The methods share their entropies, whose error can be tenfold too, and isn't in the spread.", "200 °C": {"log10_of_the_rate_per_s": {"ωB97M-V": -6.6, "PBE0-D3(BJ)": -8.8, "r²SCAN-D4": -8.7, "ωB97M(2)": -8.3, "CCSD(T)": -8.1}, "spread_across_methods_in_powers_of_ten": 2.3, "in_ωB97M-V": {"set_by": "the products' parting", "ΔH_kJ_per_mol": 201, "log10_of_the_prefactor_of_exp(−ΔH/RT)_per_s": 15.6}}, "300 °C": {"log10_of_the_rate_per_s": {"ωB97M-V": -2.7, "PBE0-D3(BJ)": -4.6, "r²SCAN-D4": -4.5, "ωB97M(2)": -4.1, "CCSD(T)": -4.0}, "spread_across_methods_in_powers_of_ten": 1.9, "in_ωB97M-V": {"set_by": "the products' parting", "ΔH_kJ_per_mol": 201, "log10_of_the_prefactor_of_exp(−ΔH/RT)_per_s": 15.6}}, "400 °C": {"log10_of_the_rate_per_s": {"ωB97M-V": 0.0, "PBE0-D3(BJ)": -1.6, "r²SCAN-D4": -1.5, "ωB97M(2)": -1.2, "CCSD(T)": -1.1}, "spread_across_methods_in_powers_of_ten": 1.6, "in_ωB97M-V": {"set_by": "the products' parting", "ΔH_kJ_per_mol": 201, "log10_of_the_prefactor_of_exp(−ΔH/RT)_per_s": 15.6}}}, "species": [{"species": "PbI2", "name": "lead diiodide", "formula": "I2Pb", "spin": "singlet", "spins_tried": ["singlet", "triplet"], "starts_relaxed": {"by the learned potential": 14, "by DFT, until clearly higher": 6}, "in_PBE0-D3(BJ)": {"bonds_to_the_centre": [{"ligand": "I", "count": 2, "distances_Å": {"Pb–I": 2.804}, "bond_order": 1.08, "relaxed_force_constant_N_per_m": 124, "ligand's_intrinsic_charge_e": -0.26}], "angles_degrees": {"I–Pb–I": [101]}, "centre's_charge_e": {"intrinsic": 0.52, "Bader": 0.89}, "dipole_moment_D": 3.63, "highest_filled_level_eV": -7.27, "orbital_gap_eV": 3.99, "zero_point_energy_kJ_per_mol": 2.3, "entropy_at_298_K_J_per_mol_K": 348, "strongest_harmonic_infrared_bands_[cm⁻¹,km/mol]": [[163, 46]], "atoms_Å": "Pb 0.000 0.000 0.000; I -2.430 -1.301 0.512; I 1.204 -1.828 -1.752"}}, {"species": "PbI", "name": "lead monoiodide", "formula": "IPb", "spin": "doublet", "⟨S²⟩_in_ωB97M-V": 0.753, "spins_tried": ["doublet", "quartet"], "starts_relaxed": {"by the learned potential": 18, "by DFT, until clearly higher": 2}, "in_PBE0-D3(BJ)": {"bonds_to_the_centre": [{"ligand": "I", "count": 1, "distances_Å": {"Pb–I": 2.796}, "bond_order": 1.17, "relaxed_force_constant_N_per_m": 128, "ligand's_intrinsic_charge_e": -0.25}], "centre's_charge_e": {"intrinsic": 0.25, "Bader": 0.46}, "centre's_intrinsic_spin_population": 0.98, "dipole_moment_D": 3.13, "highest_filled_level_eV": -4.86, "orbital_gap_eV": 1.7, "zero_point_energy_kJ_per_mol": 1.0, "entropy_at_298_K_J_per_mol_K": 280, "strongest_harmonic_infrared_bands_[cm⁻¹,km/mol]": [[166, 17]], "atoms_Å": "Pb 0.000 0.000 0.000; I -0.369 -2.759 0.262"}}, {"species": "I", "name": "iodine atom", "formula": "I", "smiles": "[I]", "spin": "doublet", "⟨S²⟩_in_ωB97M-V": 0.753}], "run_times": ["search over shapes, conformers and spins, with the learned potential OrbMol-v2, 2 runs (2 to 3 atoms): 16 to 18 s each on 4 vCPUs (AMD EPYC).", "PBE0-D3(BJ) relaxations and vibrations, in the DFT code, 3 runs (1 to 3 atoms): 6 to 1,036 s each on 4 vCPUs (AMD EPYC).", "single points in four functionals, with PBE0's charges and bond orders, in the DFT code, 3 runs (1 to 3 atoms): 7 to 187 s each on 4 vCPUs (AMD EPYC).", "PBE0 single points without and with spin–orbit coupling, in the DFT code, 3 runs (1 to 3 atoms): 4 to 25 s each on 4 vCPUs (AMD EPYC).", "CCSD(T) in a triple-zeta basis, and MP2 in a quadruple-zeta one, in the DFT code (3 atoms): 17 s on 16 vCPUs (AMD EPYC).", "CCSD(T) in a triple-zeta basis, and MP2 in a quadruple-zeta one, in the DFT code (2 atoms): 31 s on 8 vCPUs (AMD EPYC).", "CCSD(T) in a triple-zeta basis, and MP2 in a quadruple-zeta one, in the DFT code (1 atoms): 5 s on 4 vCPUs (AMD EPYC).", "PBE0-D3(BJ) single points of the two unrelaxed fragments, in the DFT code (2 atoms): 23 s on 4 vCPUs (AMD EPYC)."]}